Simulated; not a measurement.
{"formula": "Sc5Sn3", "space_group": "P6_3/mcm", "property": "relaxed structure and ground state", "method": {"name": "r²SCAN+D4", "program": "dft", "in_general": "The crystal is relaxed with density functional theory in a plane-wave PAW code, using r²SCAN+D4, with spin. That is r²SCAN, a meta-GGA functional, with the D4 correction for dispersion forces. DFT starts from a learned potential's guess (PET-MAD or PET-OMat) where that lies near the starting structure, and from the starting structure too where the guess goes far. A few collinear magnetic orders are tried wherever a moment survives, and the relaxation keeps the starting symmetry unless such an order lowers it. All this is at 0 K, for perfectly ordered crystals, without zero-point energy, spin–orbit coupling or a Hubbard U. D4 adds an attraction between pairs of atoms, whose strength goes by their elements, their numbers of neighbours and their estimated charges, and a term for triples. For many elements the pairs' strength can change abruptly with the number of neighbours, which put steps of up to 40 meV per atom in the energies of their measured crystals as we scaled the cells. Such steps turned up with Be, Na, Mg, K, Ca, Cr, Mn, Fe, Co, Ni, Rb, Sr, Tc, Ru, Pd, In, Sn, Cs, Ba, Eu, Re, Os, Tl and Pb, though seldom with some of them. Smaller ones, of up to about 7 meV per atom, also turned up with some of the other elements, most often Mo and W.", "caveats": ["Grey tin, the reference for Sn, really lies about 0.02 eV per atom below white tin, the metal (Mehl et al., arXiv:2010.07168), and r²SCAN makes that 0.13. So a metal's formation energy can be about 0.1 eV too high for each Sn atom, as our fit to measured intermetallics also finds, with a wide scatter. That changes its energy above competing phases only as far as elemental Sn is one of those competing phases."]}, "notes": ["Grey tin, the reference for Sn, really lies about 0.02 eV per atom below white tin, the metal (Mehl et al., arXiv:2010.07168), and r²SCAN makes that 0.13. So a metal's formation energy can be about 0.1 eV too high for each Sn atom, as our fit to measured intermetallics also finds, with a wide scatter. That changes its energy above competing phases only as far as elemental Sn is one of those competing phases.", "The dispersion term of r²SCAN+D4 can change abruptly with an atom's number of neighbours. As we scaled measured crystals' cells, this put steps of up to 7 meV per atom in the energies of some with Sn. We didn't check this crystal or its elements' references for such a step. One could make its cell and energy wrong."], "structure": {"cell": {"a": 8.4, "c": 6.069}, "sites": [["Sc", "4d", "1/3", "2/3", 0], ["Sc", "6g", 0.237, 0, 0.25], ["Sn", "6g", 0.6059, 0, 0.25]], "relaxed_in": "r²SCAN+D4", "starting_structure": "a measured one from the Crystallography Open Database", "before_relaxation": {"space_group": "P6_3/mcm", "cell": {"a": 8.35, "c": 6.055}, "sites": [["Sc", "4d", "1/3", "2/3", 0], ["Sc", "6g", 0.2376, 0, 0.25], ["Sn", "6g", 0.6049, 0, 0.25]]}}, "values": {"volume_Å3_per_atom": 23.18, "density_g_per_cm3": 5.2, "formation_energy_eV_per_atom": -0.775, "band_gap_eV": 0.0, "magnetic_order": "none"}, "measured": ["Measured at an unlisted temperature: a = 8.350 Å and c = 6.055 Å (Derkach et al., Zeitschrift für Kristallographie - New Crystal Structures 212, 290, 1997; COD 8104090). The relaxed volume is 1.4% larger. In the measured cell, the relaxed fractional coordinates put every atom within 0.01 Å of its measured place."], "notes_on_the_results": {"notes": ["Relaxed Sc₅Sn₃: space group P6_3/mcm, 16 atoms in the primitive cell, 23.18 Å³ per atom, 5.20 g/cm³", "Neighbours: Sc1 has 6 Sn at 3.00 Å and 8 Sc (2 at 3.03 and 6 at 3.61 Å). Sc2 has 5 Sn (2 at 2.89, 1 at 3.10 and 2 at 3.31 Å) and 10 Sc (2 at 3.45, 4 at 3.61 and 4 at 3.63 Å). Sn has 9 Sc at 2.89 to 3.31 Å and 2 Sn at 3.52 Å.", "Formation energy: −0.775 eV per atom, from hcp Sc (space group P6_3/mmc, ferromagnetic in r²SCAN+D4, unlike the real metal; the moments lower it by about 40 meV per atom) and grey Sn (space group Fd-3m).", "Magnetism: no moments. No lower state came from starting with parallel or opposed spins.", "Band gap (r²SCAN+D4): none, so it is a metal. The density of states at the Fermi level, averaged over about 0.1 eV, is 0.62 per eV per atom."]}, "run_times": {"this_calculation": ["r²SCAN+D4 single point, 8 runs (16 atoms): from 16 s (150 k-points, light settings) to 78 s (150 k-points, spin-polarised, light settings) on 4 vCPUs (Intel Xeon), summing to 5.0 min.", "r²SCAN+D4 single point, 4 runs (16 atoms, 150 k-points, spin-polarised, light settings): 15 s to 2.7 min each on 16 vCPUs, summing to 4.1 min.", "r²SCAN+D4 relaxation (16 atoms, 150 k-points, 5 steps): 7 s on 16 vCPUs (AMD EPYC).", "r²SCAN+D4 single point with band energies (16 atoms, 175 k-points, bands at 78 k-points): 10 s on 16 vCPUs (AMD EPYC).", "Together these used 90 vCPU-minutes."]}}